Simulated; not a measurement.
{"formula": "KCoF3", "space_group": "Pm-3m", "property": "an insulator's onset of absorption, refractive index and limiting solar efficiency", "method": {"name": "an absorption spectrum, starting from the crystal as relaxed in r²SCAN+U (U = 2.3 eV on Co)", "program": "Our DFT code; VASP 6.6.1", "settings": {"gap": "G0W0", "wavelength": 589, "thickness": 500}, "run_in": "r²SCAN+U", "by_quantity": ["optical gap: r²SCAN+U with independent particles and G₀W₀'s gap, where absorption reaches 1 per μm", "band gap: G₀W₀ from r²SCAN; by VASP", "birefringence: r²SCAN+U with independent particles and G₀W₀'s gap, at 589 nm; in size", "birefringence: r²SCAN+U with independent particles and G₀W₀'s gap, at long wavelengths; in size", "electronic permittivity: r²SCAN+U with independent particles and G₀W₀'s gap", "refractive index: r²SCAN+U with independent particles and G₀W₀'s gap, at 589 nm", "refractive index: r²SCAN+U with independent particles and G₀W₀'s gap, at long wavelengths"], "in_general": "Direct transitions are summed as independent particles, usually on r²SCAN's bands, and all are moved by one shift, to the chosen method's least direct gap. Excitons, local fields, phonons and spin–orbit coupling are left out. Abbe numbers are typically a quarter too high, and absorption near the edge is often only half the measured. Our DFT code gives the shifted dielectric function and the gap's transitions, from few k-points, since it interpolates by k·p theory. Our own scripts work out the absorption, indices, Kane energy and a film's limiting efficiency under NREL's ASTM G173 spectrum.", "caveats": ["A shift to G₀W₀'s gap, with no excitons to draw the absorption back down, tends to make the index and its dispersion too low, most where the gap is wide."]}, "notes": ["A shift to G₀W₀'s gap, with no excitons to draw the absorption back down, tends to make the index and its dispersion too low, most where the gap is wide. Our tests of the index and the Abbe number were with HSE06's gap."], "values": {"photon_energy_at_which_absorption_reaches_1_per_μm_in_eV": "6.93 (1.11 eV above the gap)", "height_of_the_onset_of_absorption_above_the_band_gap_in_eV": 1.11, "Kane_energy_of_the_transition_across_the_least_direct_gap_in_eV": 0.0, "spread_of_the_onset_of_absorption_between_polarisations_in_eV": 0.01, "absorption_coefficient_at_589_nm_in_per_μm": 0, "limiting_solar_efficiency_of_a_film_500_nm_thick_in_%": 0, "refractive_index_at_589_nm": 1.49, "refractive_index_at_589_nm_if_that_lies_below_the_direct_gap": 1.49, "long-wave_refractive_index_by_independent_particles": 1.48, "electronic_permittivity_by_independent_particles": 2.2, "birefringence_at_589_nm": 0.002, "birefringence_at_589_nm_if_that_lies_below_the_direct_gap": 0.002, "long-wave_birefringence_by_independent_particles": 0.002, "Abbe_number": 87.1, "band_gap_by_G₀W₀_to_which_the_spectrum_is_moved_in_eV": "5.83 (by VASP)"}, "structure": {"cell": {"a": 4.064}, "sites": [["K", "1a", 0, 0, 0], ["Co", "1b", 0.5, 0.5, 0.5], ["F", "3c", 0, 0.5, 0.5]], "relaxed_in": "r²SCAN+U (U = 2.3 eV on Co)", "starting_structure": "a measured one from the Crystallography Open Database"}, "notes_on_the_results": {"notes": ["Optical spectrum by independent particles, in our DFT code with r²SCAN+U, without excitons, local fields, phonons or spin–orbit coupling. Every transition is moved up by 1.95 eV, which makes the least direct gap the same as in VASP's G₀W₀ from r²SCAN, 5.84 eV. That is also its band gap, to within 0.02 eV.", "The transition across r²SCAN+U's least direct gap is forbidden or nearly so: its Kane energy 2|p|²/m is under 0.01 eV. No transition at that point up to 3.0 eV higher has a mean Kane energy of 1 eV.", "Averaged over polarisations, absorption reaches 1 per μm (10⁴ cm⁻¹) at 6.93 eV, which is 1.11 eV above the band gap of 5.83 eV, and 10 per μm at 8.05 eV. At 589 nm (2.10 eV) there is none. Direct absorption that is under 1 per μm, but can still matter in a thick piece, begins at the least direct gap of 5.84 eV.", "The polarisations' onsets lie close together: their spread, from where one reaches 1 per μm to where all do, is 0.01 eV.", "Up to 13 eV, the mean ε₂ has 5 peaks, of which the lowest in energy and the most prominent are 0.13 at 7.2 eV, 2.5 at 8.3 eV, 1.6 at 11.6 eV and 1.4 at 12.8 eV.", "With the ions held, the mean permittivity is 2.20 in the static limit, for a long-wave index of 1.48 and a birefringence of 0.002. At 589 nm the mean refractive index is 1.49, with a birefringence of 0.002. The mean index rises by 0.0056 from 656 to 486 nm, for an Abbe number of 87.1.", "So wide a gap takes little sunlight: a film 500 nm thick would have a limiting efficiency of 0.0%.", "In a magnet one shift for all transitions is crude, and those within an ion's own shell, which colour many such crystals, are missing. Its magnetic order, with its orbitals, has less symmetry than the printed crystal, and so adds to any difference between polarisations. Domains, or warmth, would average that part out."]}, "run_times": {"this_calculation": ["Our DFT code, r²SCAN+U single point with independent-particle optics, 2 runs (10 atoms, 7×7×7 k-mesh, spin-polarised): 29 s (1 k-point for the optics, 28 empty bands) and 9.1 min (40 empty bands) on 4 vCPUs."]}}